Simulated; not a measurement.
{"formula": "Mg2Zn2As3", "space_group": "C2/m", "property": "orbital make-up of the electronic states", "method": {"name": "r²SCAN, with Löwdin's projections of the states", "program": "our DFT code", "known_error": "In our tests on 61 crystals, our DFT code and VASP agreed within 0.05 eV on a centre and 1 point on a share nine times in ten, but another choice of orbitals often changes a share by 10 to 60% of itself, and typically moves a centre by 0.1 eV, or by 0.3 for an early metal's d and 0.7 for a metal's p."}, "notes": ["Our DFT code projects the states on free atoms' orbitals, made orthogonal by Löwdin's method, and our own script averages over energy, so counts and shares are approximate.", "A shell's centre is the mean energy of the middle 80% of its filled states, over all its element's atoms, and its marks are the means around their 10% and 90% points. Its count includes its share of the bonds, so a formally empty shell has one too.", "In our tests against measurement (in arXiv:1505.05245 and arXiv:2007.11150), r²SCAN put the d states of Zn and Cd 1.6 to 3.2 eV too high.", "Energies are from the valence-band top, and states are counted down to −17 eV. A shell may have gaps between its marks, so its centre is a mean and needn't be a level. Weight in a distant band can pull a mark far out, and the centre too.", "The shares of the highest filled and the lowest empty state are means over any states that are degenerate with them. Those within 0.3 eV can differ, since a flatter band nearby can outweigh that state."], "caution": "Some of these results are doubtful; see the notes after them.", "values": {"filled_shells": {"Zn 3d": {"electrons_per_atom": 10.0, "centre_eV": -7.75, "lower_mark_eV": -8.0, "upper_mark_eV": -7.4}, "As 4s": {"electrons_per_atom": 1.8, "centre_eV": -11.29, "lower_mark_eV": -12.6, "upper_mark_eV": -6.5}, "As 4p": {"electrons_per_atom": 4.7, "centre_eV": -3.2, "lower_mark_eV": -6.2, "upper_mark_eV": -1.2}}, "shares_within_0.3_eV_of_the_valence_band_top_percent": {"As 4p": 92, "Zn 3d": 1, "the rest": 6}, "shares_within_0.3_eV_of_the_conduction_band_bottom_percent": {"As 4p": 37, "As 4s": 10, "Zn 3d": 1, "the rest": 53}, "shares_of_the_highest_filled_state_percent": {"As 4p": 95, "Zn 3d": 1, "the rest": 4}, "shares_of_the_lowest_empty_state_percent": {"As 4p": 37, "As 4s": 12, "the rest": 51}}, "structure": {"cell": {"a": 15.136, "b": 4.046, "c": 10.879, "beta": 124.88}, "sites": [["Mg", "4i", 0.1448, 0, 0.4865], ["Mg", "4i", 0.2359, 0, 0.8222], ["Zn", "4i", 0.0695, 0, 0.1474], ["Zn", "4i", 0.4372, 0, 0.1877], ["As", "4i", 0.1366, 0, 0.9828], ["As", "4i", 0.3572, 0, 0.6918], ["As", "4i", 0.4041, 0, 0.3871]], "relaxed_in": "r²SCAN", "starting_structure": "a guess, made by putting other elements into another crystal's structure, and relaxing or resizing it with learned potentials"}, "ground_state": {"method": "r²SCAN", "program": "our DFT code", "energy_above_hull_meV_per_atom": 62, "magnetic_order": "none"}, "notes_on_the_results": {"notes": ["The rest of the states lies in shells that aren't named, such as most elements' outer s, or in no orbital, as between the atoms. At the conduction-band bottom it is so large that the named shells are a poor description. Most metals' empty p shells aren't projected on, so their neighbours' counts and shares take in part of that weight.", "The remaining notes are on the crystal's structure and ground state.", "In r²SCAN, a gap as narrow as this crystal's is often half the real one, or less."]}, "run_times": {"this_property": ["Our DFT code, r²SCAN single point with density of states (14 atoms, 8×8×8 k-mesh, 15×15×15 k-mesh for the density of states): 2.2 min on 16 vCPUs (AMD EPYC)."]}}